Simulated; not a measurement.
{"formula": "Hg2CoBr6", "space_group": "C2/c", "property": "magnetic ordering temperature, exchange couplings and magnons", "method": {"name": "r²SCAN+U+rVV10 (U = 2.3 eV on Co) fit to collinear orders' energies, with a classical Monte Carlo", "program": "The DFT code and UppASD 6.0.2", "known_error": "On oxides and fluorides with a U it was mostly too low, and came within a quarter of the measured ordering temperature for 7 of 9 in our first test but only 1 of 11 in a second, where it gave 0.1 to 2 times the measured one, and it was far too high for a ferromagnetic iodide."}, "notes": ["These values belong to the calculated collinear order, which may well not be the real one, and another order would have others.", "The couplings are from the energies of collinear orders, with the relaxed crystal held. 12 runs were made, in cells of up to 36 atoms. The k-meshes have 8 to 18 points.", "The Curie–Weiss temperature is much rougher than an ordering temperature, and can have the wrong sign where couplings compete.", "With the same couplings, quantum spins S would have mean-field and Curie–Weiss temperatures (S + 1)/S times as large as these classical ones.", "With a U the couplings and magnons may still be too strong. Classical spins order too low, which can hide that in the temperature.", "The values leave out spin–orbit coupling.", "The remaining notes are on the crystal's structure and ground state.", "In our tests on five chlorides and bromides, the gap in r²SCAN with a U was up to 1.5 eV too narrow.", "r²SCAN+U+rVV10 can choose the wrong magnetic order, or give one to a crystal that really has none."], "caution": "Some of these results are doubtful; see the notes after them.", "values": {"neel_temperature_K": null}, "structure": {"cell": {"a": 14.581, "b": 13.683, "c": 6.434, "beta": 120.54}, "sites": [["Hg", "8f", 0.2094, 0.0944, 0.4289], ["Co", "4e", 0, 0.3295, 0.25], ["Br", "8f", 0.1228, 0.4178, 0.6178], ["Br", "8f", 0.1166, 0.2542, 0.1336], ["Br", "8f", 0.1227, 0.0846, 0.6858]], "relaxed_in": "r²SCAN+U+rVV10 (U = 2.3 eV on Co)", "starting_structure": "a calculated one from the Alexandria database"}, "ground_state": {"method": "r²SCAN+U+rVV10", "program": "dft", "energy_above_hull_meV_per_atom": 51, "magnetic_order": "antiferromagnetic", "kind_of_order_is_decided_in_this_method": false}, "notes_on_the_results": {"notes": ["The fit is too poor for any of the figures below to be given as a value. Such a misfit comes from couplings of more than two spins, from orbitals that are filled differently in different orders, or from longer couplings than could be fitted.", "They are fitted to E = −Σ J e·e over pairs of unit vectors, so a positive J favours parallel spins. There are 4 couplings, out to 8.9 Å, which take in those of longer bonds. Of the couplings, 2 are too small to tell from none, and taken as none. The fit misses the energies by 0.03 meV per spin, where those energies span 0.46 meV per spin. The spins are Co 3.0 μB, by the orders' net moments.", "The chief couplings in meV, each with the first atom's number of such neighbours and how their spins lie: Co–Co −0.07 (2 at 6.43 Å, parallel), −0.15 (2 at 6.66 Å, opposed).", "All of one atom's couplings add up to: Co +0.17 meV. In such a sum each counts as positive where it favours this order. In the model, parallel spins lie 0.30 meV per spin above this order, with the structure held.", "Cooled in UppASD, the model ends in a spiral or canted state, 0.14 meV per spin below this order. That gain is 61.9% of the cooled state's energy. In that state the Co–Co pairs at 6.43 Å that are parallel in this order have a mean cosine of −1.00.", "In a classical Monte Carlo (UppASD) the cooled state orders at 0.67 K, against 1.7 K in mean field. That state isn't the collinear order that was calculated. In one direction its order has next to no stiffness, since its layers or chains are hardly coupled or since couplings cancel, and a lone layer or chain of such spins never quite orders. So the Monte Carlo's figure is only an estimate: the temperature at which the order spreads across the finite sample that was simulated, or across one of its layers. Whether and where the real crystal orders would depend on its anisotropy and on quantum fluctuations, which are left out. The Curie–Weiss temperature is −1.7 K for these classical spins.", "The remaining notes are on the crystal's structure and ground state.", "The crystal's relaxation moved far from the starting structure.", "The magnetic order is undecided, since the lowest states are too close to rank with confidence."]}, "run_times": {"this_property": ["r²SCAN+U+rVV10 single point, 12 runs (spin-polarised): from 13 s (36 atoms, 9 k-points) to 49 s (36 atoms, 8 k-points) on 16 vCPUs, summing to 5.2 min.", "UppASD, classical Heisenberg Monte Carlo temperature scan with the model's ground state (2 spins and 4 couplings per cell, supercells of some thousands of spins): 52 s on 16 vCPUs (AMD EPYC).", "Together these used 96 vCPU-minutes."]}}